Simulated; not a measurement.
{"formula": "Ca3Pt2Ag", "space_group": "P4/mmm", "property": "plasma frequency and Fermi velocity", "method": {"name": "r²SCAN", "program": "The DFT code and BoltzTraP2 26.3.1", "known_error": "In our tests on 28 metals, its plasma frequencies missed the measured ones by 13% in the median and were mostly too high, most of all in the magnets Fe and FeSn, at 1.7 and 2.6 times the measured."}, "notes": ["BoltzTraP2 interpolated the bands from 162 irreducible k-points. The sums over the Fermi surface are at 300 K, without spin–orbit coupling. The plasma frequency is Drude's, unscreened. All electrons are taken to have one mean free path λ, which isn't calculated. Correlations that make electrons heavier are left out."], "values": {"plasma_frequency_eV": 5.19, "rms_fermi_velocity_1e5_m_per_s": 9.27, "resistivity_times_mean_free_path_1e-16_ohm_m2": 17.9, "lowest_plasma_frequency_eV": 4.96, "highest_plasma_frequency_eV": 5.31, "resistivity_times_mean_free_path_along_best_axis_1e-16_ohm_m2": 17.0, "resistivity_times_mean_free_path_along_worst_axis_1e-16_ohm_m2": 19.9}, "structure": {"cell": {"a": 3.527, "c": 10.705}, "sites": [["Ca", "1a", 0, 0, 0], ["Ca", "2g", 0, 0, 0.3139], ["Pt", "2h", 0.5, 0.5, 0.161], ["Ag", "1d", 0.5, 0.5, 0.5]], "relaxed_in": "r²SCAN", "starting_structure": "a calculated one from the Alexandria database"}, "ground_state": {"method": "r²SCAN", "program": "dft", "energy_above_hull_meV_per_atom": 35, "magnetic_order": "none"}, "notes_on_the_results": {"notes": ["The plasma frequency is 5.31 eV in the ab plane and 4.96 along c, with a root mean square of 5.19. On their own k-mesh, these sums have 0.27 states per eV and atom at the Fermi level.", "The resistivity times λ is 17.0 × 10⁻¹⁶ Ω m² in the ab plane and 19.9 along c, with a harmonic mean of 17.9."]}, "run_times": {"this_property": ["r²SCAN single point with band energies, 2 runs (6 atoms, 324 k-points): 14 s (bands at 72 k-points) and 17 s (bands at 162 k-points) on 4 vCPUs (AMD EPYC).", "r²SCAN single point with band energies (6 atoms, 324 k-points, bands at 320 k-points): 8 s on 16 vCPUs (AMD EPYC).", "BoltzTraP2, band interpolation and Boltzmann transport, 2 runs (6 atoms, 6 bands): 15 s (72 irreducible k-points) and 18 s (162 irreducible k-points) on 4 vCPUs (AMD EPYC).", "Together these used 6.4 vCPU-minutes."]}}